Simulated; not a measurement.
{"material": "amorphous Nb₀.₉Hf₀.₁O₂.₁N₀.₂₃ on Si", "family": "amorphous insulators on silicon, germanium and other cubic channels", "design": {"channel": "Si", "host": "Nb", "guest": "Hf", "share": 0.1, "nitrogen": 0.1}, "what": "one cell of amorphous Nb₀.₉Hf₀.₁O₂.₁N₀.₂₃", "formula": "Hf3Nb27N7O63", "method": "Quenched from the melt with the learned potential PET-MAD, which also gave the vibrations, and relaxed with its cell in r²SCAN (our DFT code). The gap with vibrations is from one snapshot, so its difference from the gap at rest is noisy. A gap is at Γ. It passes over one filled level for every 20 anions, and up to as many empty ones that are spread over fewer than ten atoms. The optical permittivity is from r²SCAN in VASP.", "check_against_measurements": {"summary": "This method failed its check, against internal photoemission from one group on 12 channels and photoemission from seven groups on silicon. Between channels, a change in the insulator's conduction edge over the channel's valence edge was 0.68 eV off (root mean square), where 0.5 was allowed and predicting no change gives 0.70. A change of insulator was 0.69 eV off for electrons, against 0.64, and 0.87 for holes, against 0.92. Without silica, both were about twice as far off as predicting no change. Against internal photoemission, the conduction edges of insulators other than silica lay 0.5 eV too low on silicon, on average, and 0.5 eV too high on germanium. Barriers for holes were 0.7 eV too high on average, and Al₂O₃'s and HfO₂'s on silicon 0.9 to 2.3 eV too high. Nine of the alloy channels weren't compared, SiGe among them. The channel's gap, which the barrier for electrons subtracts, is unchecked, as are the density, the permittivity and the bonds.", "properties": {}}, "caveats": ["By our own rule, a cell is partly crystallised if its cations' strongest Bragg peak is over half a perfect crystal's. Glassy ones have 0.15 to 0.4 of it, and some lie between.", "The hybrid's gaps of these glasses can miss those of real films by about 2 eV either way. Silica's is 9.9 eV against a measured 8.9 (Afanas'ev and Stesmans, 2000)."], "quench_ps": 14.4, "partly_crystallised": false, "gap_ev": {"r2scan": 2.996, "hse06": 3.881, "dielectric_dependent_pbe0": 4.489, "dielectric_dependent_pbe0_with_vibrations": 4.304}, "cations": {"Hf": {"anions_around": 5.667, "median_bond_angstrom": 2.061}, "Nb": {"anions_around": 5.407, "median_bond_angstrom": 1.96}}, "largest_force_left_ev_angstrom": 0.047, "structure_from_learned_potential": {"lattice_angstrom": [[12.044, 0.0, 0.0], [0.0, 12.044, 0.0], [0.0, 0.0, 12.044]], "sites_fractional": [["O", 0.2889, 0.4836, 0.9555], ["Nb", 0.5854, 0.2348, 0.6998], ["Nb", 0.4953, 0.9676, 0.2732], ["Nb", 0.768, 0.6868, 0.0572], ["O", 0.8776, 0.8944, 0.297], ["O", 0.3839, 0.2334, 0.3861], ["O", 0.6017, 0.3453, 0.5876], ["Nb", 0.6901, 0.8063, 0.584], ["Nb", 0.8084, 0.9103, 0.9325], ["O", 0.7902, 0.7504, 0.914], ["O", 0.4843, 0.8409, 0.8716], ["O", 0.629, 0.0842, 0.7501], ["Nb", 0.7466, 0.8154, 0.3446], ["Nb", 0.9672, 0.4731, 0.1539], ["O", 0.372, 0.361, 0.1256], ["O", 0.496, 0.443, 0.389], ["O", 0.5066, 0.104, 0.2028], ["O", 0.8889, 0.2236, 0.9477], ["Nb", 0.2873, 0.4775, 0.6126], ["N", 0.9694, 0.0775, 0.2257], ["Nb", 0.351, 0.3859, 0.8475], ["Hf", 0.628, 0.2325, 0.1975], ["O", 0.8089, 0.8447, 0.0931], ["O", 0.5046, 0.4325, 0.9234], ["N", 0.3235, 0.5839, 0.5051], ["O", 0.0143, 0.754, 0.1851], ["O", 0.4172, 0.048, 0.9965], ["O", 0.681, 0.7168, 0.2127], ["O", 0.6668, 0.955, 0.9293], ["Nb", 0.3793, 0.1917, 0.0658], ["N", 0.9591, 0.6734, 0.744], ["O", 0.3475, 0.8949, 0.2733], ["Nb", 0.2336, 0.8797, 0.3786], ["O", 0.6324, 0.3981, 0.1632], ["O", 0.0259, 0.4533, 0.8437], ["O", 0.7887, 0.8817, 0.4974], ["O", 0.9797, 0.2281, 0.7239], ["Nb", 0.249, 0.2459, 0.4709], ["O", 0.621, 0.6224, 0.041], ["O", 0.278, 0.4996, 0.2758], ["N", 0.4891, 0.8374, 0.12], ["O", 0.4616, 0.6793, 0.3058], ["Nb", 0.859, 0.1784, 0.8085], ["O", 0.7557, 0.6627, 0.6103], ["O", 0.4798, 0.0041, 0.4173], ["O", 0.1277, 0.6828, 0.9302], ["Nb", 0.1308, 0.1283, 0.2398], ["O", 0.507, 0.1616, 0.5735], ["O", 0.5309, 0.2504, 0.0565], ["Hf", 0.4067, 0.0127, 0.573], ["O", 0.938, 0.4596, 0.6254], ["N", 0.8734, 0.5779, 0.0791], ["Nb", 0.9503, 0.9274, 0.16], ["O", 0.433, 0.5661, 0.1207], ["O", 0.6186, 0.246, 0.3636], ["O", 0.7633, 0.1669, 0.1575], ["O", 0.2627, 0.8526, 0.9978], ["O", 0.3852, 0.4958, 0.7323], ["O", 0.113, 0.4576, 0.0928], ["Nb", 0.4094, 0.8947, 0.9937], ["O", 0.86, 0.0221, 0.8209], ["O", 0.0748, 0.2143, 0.1111], ["O", 0.8879, 0.0229, 0.038], ["O", 0.2708, 0.1187, 0.5521], ["O", 0.6436, 0.9227, 0.2797], ["Nb", 0.5701, 0.9427, 0.7716], ["Nb", 0.509, 0.4276, 0.0723], ["Nb", 0.9062, 0.6112, 0.613], ["O", 0.2251, 0.3525, 0.763], ["N", 0.0097, 0.5317, 0.2931], ["Nb", 0.3891, 0.5535, 0.3695], ["O", 0.3024, 0.8915, 0.5156], ["O", 0.1556, 0.5477, 0.6884], ["Nb", 0.5323, 0.694, 0.1625], ["O", 0.8421, 0.6881, 0.345], ["Nb", 0.5129, 0.2966, 0.461], ["O", 0.3151, 0.2499, 0.943], ["O", 0.8988, 0.3362, 0.1649], ["Nb", 0.2565, 0.5155, 0.1132], ["O", 0.7063, 0.8586, 0.7373], ["O", 0.1527, 0.0047, 0.3582], ["Nb", 0.072, 0.5976, 0.8153], ["N", 0.1465, 0.2323, 0.3504], ["O", 0.5481, 0.8931, 0.6124], ["O", 0.2781, 0.1322, 0.1667], ["O", 0.4251, 0.002, 0.7351], ["O", 0.9925, 0.6691, 0.4999], ["O", 0.3656, 0.353, 0.5492], ["Nb", 0.0003, 0.6776, 0.3339], ["O", 0.9969, 0.8473, 0.9899], ["O", 0.7366, 0.2633, 0.7597], ["O", 0.1479, 0.7517, 0.364], ["Nb", 0.1213, 0.7904, 0.0567], ["Nb", 0.9186, 0.1783, 0.1119], ["Hf", 0.0608, 0.3698, 0.6986], ["O", 0.4699, 0.2787, 0.7829], ["O", 0.1145, 0.9311, 0.1465], ["O", 0.2191, 0.6617, 0.1236], ["O", 0.6319, 0.757, 0.4432], ["O", 0.1598, 0.3621, 0.5578]]}, "structure_after_r2scan": {"lattice_angstrom": [[11.911, -0.059, -0.278], [-0.059, 11.74, 0.102], [-0.278, 0.102, 12.205]], "sites_fractional": [["O", 0.2825, 0.4829, 0.9552], ["Nb", 0.5807, 0.2433, 0.7057], ["Nb", 0.512, 0.972, 0.2831], ["Nb", 0.7564, 0.6753, 0.0491], ["O", 0.901, 0.8337, 0.2919], ["O", 0.3831, 0.2313, 0.3915], ["O", 0.5953, 0.3566, 0.5942], ["Nb", 0.7016, 0.8108, 0.5986], ["Nb", 0.8121, 0.8983, 0.9178], ["O", 0.7773, 0.7311, 0.9074], ["O", 0.4846, 0.8427, 0.8812], ["O", 0.6275, 0.0887, 0.7596], ["Nb", 0.7461, 0.7971, 0.3617], ["Nb", 0.9565, 0.4663, 0.1576], ["O", 0.3682, 0.3658, 0.1269], ["O", 0.4883, 0.4484, 0.387], ["O", 0.51, 0.1147, 0.2181], ["O", 0.8848, 0.2286, 0.9558], ["Nb", 0.287, 0.4792, 0.6075], ["N", 0.9605, 0.0564, 0.2288], ["Nb", 0.3473, 0.3898, 0.8479], ["Hf", 0.6334, 0.2444, 0.2104], ["O", 0.8047, 0.8294, 0.0863], ["O", 0.5008, 0.4404, 0.9295], ["N", 0.3221, 0.5853, 0.4984], ["O", 0.0253, 0.747, 0.1605], ["O", 0.43, 0.0559, 0.0059], ["O", 0.6873, 0.7015, 0.2316], ["O", 0.671, 0.9504, 0.9319], ["Nb", 0.3773, 0.1994, 0.0737], ["N", 0.964, 0.6955, 0.7024], ["O", 0.3588, 0.9098, 0.2702], ["Nb", 0.2496, 0.8681, 0.3697], ["O", 0.6372, 0.4135, 0.175], ["O", 0.0141, 0.474, 0.8184], ["O", 0.7998, 0.8792, 0.5057], ["O", 0.9747, 0.2386, 0.7299], ["Nb", 0.2468, 0.2412, 0.4723], ["O", 0.6031, 0.6116, 0.0551], ["O", 0.2613, 0.4956, 0.2723], ["N", 0.5027, 0.8414, 0.1304], ["O", 0.4527, 0.6936, 0.3142], ["Nb", 0.8582, 0.1867, 0.8154], ["O", 0.7563, 0.6655, 0.6149], ["O", 0.5001, 0.9997, 0.4266], ["O", 0.1272, 0.7053, 0.9044], ["Nb", 0.1273, 0.1168, 0.2355], ["O", 0.5101, 0.163, 0.578], ["O", 0.5322, 0.2637, 0.0699], ["Hf", 0.4135, 0.0061, 0.5723], ["O", 0.9402, 0.4718, 0.5936], ["N", 0.8595, 0.5626, 0.0703], ["Nb", 0.9496, 0.9122, 0.1497], ["O", 0.4249, 0.5675, 0.1413], ["O", 0.6239, 0.2547, 0.3745], ["O", 0.7519, 0.1544, 0.1636], ["O", 0.2685, 0.8606, 0.0023], ["O", 0.3831, 0.5002, 0.7328], ["O", 0.1011, 0.4491, 0.0959], ["Nb", 0.4177, 0.9005, 0.0018], ["O", 0.8627, 0.0279, 0.8225], ["O", 0.0614, 0.2074, 0.1174], ["O", 0.8777, 0.0178, 0.0364], ["O", 0.273, 0.1084, 0.55], ["O", 0.6643, 0.924, 0.2904], ["Nb", 0.5726, 0.9418, 0.7805], ["Nb", 0.513, 0.4414, 0.0772], ["Nb", 0.9127, 0.6252, 0.5691], ["O", 0.2182, 0.3553, 0.762], ["N", 0.9869, 0.5446, 0.2888], ["Nb", 0.3768, 0.5577, 0.3622], ["O", 0.3157, 0.8778, 0.5094], ["O", 0.1571, 0.5539, 0.6738], ["Nb", 0.533, 0.6937, 0.1808], ["O", 0.8429, 0.6698, 0.4108], ["Nb", 0.513, 0.3012, 0.4637], ["O", 0.3129, 0.2501, 0.9457], ["O", 0.8872, 0.3266, 0.1775], ["Nb", 0.2476, 0.507, 0.1097], ["O", 0.7246, 0.8679, 0.7491], ["O", 0.1529, 0.9834, 0.3485], ["Nb", 0.0708, 0.6183, 0.7864], ["N", 0.1468, 0.2197, 0.3485], ["O", 0.5538, 0.8854, 0.6256], ["O", 0.2744, 0.1317, 0.1655], ["O", 0.4271, 0.9983, 0.734], ["O", 0.0357, 0.6806, 0.4884], ["O", 0.365, 0.3521, 0.5508], ["Nb", 0.0024, 0.6938, 0.3311], ["O", 0.9826, 0.8486, 0.9745], ["O", 0.7332, 0.2742, 0.7657], ["O", 0.1675, 0.7359, 0.3361], ["Nb", 0.1213, 0.7912, 0.039], ["Nb", 0.9031, 0.1662, 0.1161], ["Hf", 0.0558, 0.38, 0.6875], ["O", 0.4639, 0.2821, 0.7862], ["O", 0.1091, 0.9389, 0.1251], ["O", 0.2155, 0.6586, 0.1015], ["O", 0.6309, 0.7601, 0.4529], ["O", 0.1582, 0.3597, 0.5534]]}, "run_times": ["r²SCAN and HSE06 on the channel's crystal in our DFT code (8 atoms): 26 s on 16 vCPUs (Intel Xeon).", "melt, quench and vibrations of the glass with PET-MAD, 6 runs (100 atoms): 1,738 to 2,160 s each on 4 vCPUs (AMD EPYC).", "r²SCAN relaxation of the glass in our DFT code, 6 runs (100 atoms): 207 to 495 s each on 16 vCPUs (AMD EPYC, Intel Xeon).", "levels of the glass in our DFT code, once with HSE06 and twice with dielectric-dependent PBE0, 6 runs (100 atoms): 319 to 639 s each on 16 vCPUs (AMD EPYC, Intel Xeon).", "melt and quench of the insulator on the channel with PET-MAD, 10 runs (210 atoms): 904 to 1,670 s each on 16 vCPUs (AMD EPYC).", "r²SCAN relaxation of the stack in our DFT code, 10 runs (210 atoms): 156 to 419 s each on 16 vCPUs (AMD EPYC, Intel Xeon)."]}